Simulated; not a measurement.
{"formula": "BaMnAgAs2", "space_group": "I-4m2", "property": "plasma frequency and Fermi velocity", "method": {"name": "r²SCAN", "program": "The DFT code and BoltzTraP2 26.3.1", "known_error": "In our tests on 28 metals, its plasma frequencies missed the measured ones by 13% in the median and were mostly too high, most of all in the magnets Fe and FeSn, at 1.7 and 2.6 times the measured."}, "notes": ["BoltzTraP2 interpolated the bands from 161 irreducible k-points. The sums over the Fermi surface are at 300 K, without spin–orbit coupling. The plasma frequency is Drude's, unscreened. All electrons are taken to have one mean free path λ, which isn't calculated. Correlations that make electrons heavier are left out.", "These are the figures of the magnetic order that is given, and can change much with that order.", "The remaining notes are on the crystal's structure and ground state.", "r²SCAN can give a metal moments that are too large, or that the real one lacks, and can choose the wrong order."], "values": {"plasma_frequency_eV": 2.93, "rms_fermi_velocity_1e5_m_per_s": 5.54, "resistivity_times_mean_free_path_1e-16_ohm_m2": 32.5, "lowest_plasma_frequency_eV": 2.33, "highest_plasma_frequency_eV": 3.19, "resistivity_times_mean_free_path_along_best_axis_1e-16_ohm_m2": 27.8, "resistivity_times_mean_free_path_along_worst_axis_1e-16_ohm_m2": 49.2, "spin_polarisation_of_current_percent": 100}, "structure": {"cell": {"a": 4.28, "c": 13.004}, "sites": [["Ba", "2a", 0, 0, 0], ["Mn", "2c", 0, 0.5, 0.25], ["Ag", "2d", 0, 0.5, 0.75], ["As", "4e", 0, 0, 0.3655]], "relaxed_in": "r²SCAN", "starting_structure": "a calculated one from the Open Quantum Materials Database"}, "ground_state": {"method": "r²SCAN", "program": "dft", "energy_above_hull_meV_per_atom": 60, "magnetic_order": "ferromagnetic"}, "notes_on_the_results": {"notes": ["The plasma frequency is 3.19 eV in the ab plane and 2.33 along c, with a root mean square of 2.93.", "The resistivity times λ is 27.8 × 10⁻¹⁶ Ω m² in the ab plane and 49.2 along c, with a harmonic mean of 32.5.", "The mean plasma frequency is 2.93 eV for the majority spin and 0.02 eV for the minority spin, which add in squares. In these sums the two spins have 0.25 and 0.00 states per eV and atom. With one relaxation time, the current's spin polarisation is 100%, in favour of the majority spin."]}, "run_times": {"this_property": ["r²SCAN single point with band energies (5 atoms, 800 k-points, bands at 87 k-points, spin-polarised): 52 s on 4 vCPUs (AMD EPYC).", "r²SCAN single point with band energies, 2 runs (5 atoms, 800 k-points, spin-polarised): 21 s (bands at 161 k-points) and 47 s (bands at 320 k-points) on 16 vCPUs (AMD EPYC).", "BoltzTraP2, band interpolation and Boltzmann transport, 2 runs (5 atoms, 5 bands): 5 s (161 irreducible k-points) and 6 s (87 irreducible k-points) on 4 vCPUs (AMD EPYC).", "Together these used 22 vCPU-minutes."]}}